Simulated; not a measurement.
{"formula": "K3Al2(PO4)3", "space_group": "Pna2_1", "property": "band gap under pressure", "method": {"name": "r²SCAN, from cells of slightly less and more volume with the shape and atoms relaxed, at 0 K", "program": "dft", "known_error": "In our tests of r²SCAN on nine mostly stiff crystals without moments, the gap's dE/d ln V was on average 1.0 eV from the measured one and its dE/dP 7 meV per GPa, though a soft crystal's error per GPa can be many times that."}, "notes": ["The remaining notes are on the crystal's structure and ground state.", "The gap in r²SCAN is typically 20 to 30% too narrow, by our tests."], "values": {"gap_slope_with_pressure_meV_per_GPa": 113, "gap_slope_with_log_volume_eV": -3.75, "least_direct_gap_slope_with_log_volume_eV": -3.75, "hydrostatic_bulk_modulus_GPa": 33.1}, "structure": {"cell": {"a": 8.653, "b": 16.926, "c": 8.468}, "sites": [["K", "4a", 0.0106, 0.0982, 0], ["K", "4a", 0.046, 0.856, 0.0261], ["K", "4a", 0.1763, 0.4914, 0.7239], ["Al", "4a", 0.13, 0.332, 0.1829], ["Al", "4a", 0.1501, 0.6607, 0.194], ["P", "4a", 0.1581, 0.2862, 0.8362], ["P", "4a", 0.2074, 0.6874, 0.8288], ["P", "4a", 0.2382, 0.9976, 0.7561], ["O", "4a", 0.0296, 0.294, 0.7095], ["O", "4a", 0.0395, 0.6614, 0.7933], ["O", "4a", 0.0785, 0.2936, 0.9993], ["O", "4a", 0.0883, 0.0297, 0.6912], ["O", "4a", 0.1278, 0.5599, 0.2254], ["O", "4a", 0.1753, 0.1326, 0.2599], ["O", "4a", 0.2099, 0.4248, 0.1535], ["O", "4a", 0.2161, 0.8454, 0.309], ["O", "4a", 0.2158, 0.1994, 0.8279], ["O", "4a", 0.2219, 0.6903, 0.011], ["O", "4a", 0.2261, 0.7743, 0.7732], ["O", "4a", 0.2349, 0.976, 0.929]], "relaxed_in": "r²SCAN", "starting_structure": "a measured one from the Crystallography Open Database"}, "ground_state": {"method": "r²SCAN", "program": "dft", "energy_above_hull_meV_per_atom": 0, "band_gap_eV": 5.19, "magnetic_order": "none"}, "notes_on_the_results": {"notes": ["With 2% less and more volume (steps of 0.02 in ln V), and the shape and atoms relaxed, the pressure changes by +0.70 and −0.63 GPa, which is a bulk modulus of 33.1 GPa. Each 1% of volume changes a by 0.49%, b by 0.16% and c by 0.35%.", "The r²SCAN gap changes by +76 meV when squeezed and by −74 meV when stretched, so dE/d ln V is −3.75 eV and dE/dP is 113.3 meV per GPa.", "The gap stays direct, so the least direct gap has nearly the same slope."]}, "run_times": {"this_property": ["r²SCAN relaxation in a fixed cell, 6 runs (80 atoms, 36 k-points): from 1.9 min (2 steps) to 4.6 min (7 steps) on 16 vCPUs (Intel Xeon), summing to 19 min.", "r²SCAN single point with band energies, 3 runs (80 atoms, 8 k-points, bands at 32 k-points): 65 s to 2.2 min each on 16 vCPUs (Intel Xeon), summing to 4.9 min.", "Together these used 6.5 vCPU-hours."]}}